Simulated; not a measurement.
{"formula": "Sr2Pt4CuAs3", "space_group": "P-4m2", "property": "Bader charges", "method": {"name": "r²SCAN, with Bader's analysis of the density", "program": "our DFT code", "known_error": "In our tests on over 100 crystals, our DFT code's and VASP's mean charges of an element differed by 0.01 e in the median, and by about 0.3 e at most, in perchlorates, where our DFT code's match a calculation with all the electrons."}, "notes": ["Sites are numbered by element in the order of the structure's list, and are given only where an element's atoms differ by 0.05 e or more.", "A Bader charge is not an oxidation state: in a salt it's usually smaller, and in an alloy it also counts how the atoms share the space.", "Our own script averages the atoms' charges, and gives any maximum of the density on a bond between two like atoms of a non-metal or metalloid to those atoms.", "Electrons between the atoms, as in an electride, count as an atom's unless the density has a maximum there.", "The values leave out spin–orbit coupling."], "structure": {"cell": {"a": 4.428, "c": 9.912}, "sites": [["Sr", "2g", 0, 0.5, 0.2555], ["Pt", "1a", 0, 0, 0], ["Pt", "1b", 0.5, 0.5, 0], ["Pt", "2g", 0, 0.5, 0.6196], ["Cu", "1c", 0.5, 0.5, 0.5], ["As", "1d", 0, 0, 0.5], ["As", "2g", 0, 0.5, 0.8693]], "relaxed_in": "r²SCAN", "starting_structure": "a calculated one from the Alexandria database"}, "values": {"mean_charges_e": {"Sr": 1.44, "Pt": -0.73, "Cu": 0.17, "As": -0.04}, "charges_of_unlike_sites_e": {"Pt1": -0.57, "Pt2": -0.59, "Pt3": -0.88, "As1": -0.1, "As2": -0.01}, "mean_basin_volumes_Å3": {"Sr": 17.5, "Pt": 22.8, "Cu": 13.6, "As": 18.2}}, "ground_state": {"method": "r²SCAN", "program": "our DFT code", "energy_above_hull_meV_per_atom": 68, "magnetic_order": "none"}, "run_times": {"this_property": ["Our DFT code, r²SCAN single point with Bader charges (10 atoms, 486 k-points): 44 s on 4 vCPUs (AMD EPYC)."]}}